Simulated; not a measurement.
{"formula": "C10H12N8O4", "space_group": "C2/c", "property": "effective masses", "method": {"name": "r²SCAN+rVV10 without spin–orbit coupling or phonons, as the bare bands' conductivity masses, averaged over each edge's carriers at 300 K", "program": "The DFT code and BoltzTraP2 26.3.1"}, "notes": ["A carrier's mass is the harmonic mean over directions.", "The distance to the next band is the least at one k-point, among the states within 0.1 eV of the edge.", "A density-of-states mass gives the effective density of states at 300 K, and can lie under the conductivity mass where a band isn't parabolic.", "Values are capped at 50 mₑ. A heavier mass is only rough, and the interpolation's noise can make it far too light.", "Coordinates of k are in the reciprocal axes of the conventional cell.", "The remaining notes are on the crystal's structure and ground state.", "In a crystal of molecules, the gap in r²SCAN+rVV10 was typically 35 to 45% narrower than by G₀W₀ in our tests."], "structure": {"cell": {"a": 19.401, "b": 3.531, "c": 20.272, "beta": 113.25}, "sites": [["C", "8f", 0.1115, 0.01, 0.3948], ["C", "8f", 0.1134, 0.4101, 0.6802], ["C", "8f", 0.18, 0.1188, 0.9466], ["C", "8f", 0.1943, 0.0565, 0.0202], ["C", "8f", 0.2316, 0.3005, 0.9229], ["H", "8f", 0.0227, 0.369, 0.1002], ["H", "8f", 0.0412, 0.3538, 0.2178], ["H", "8f", 0.089, 0.4114, 0.5733], ["H", "8f", 0.1247, 0.4591, 0.7834], ["H", "8f", 0.1954, 0.1375, 0.6584], ["H", "8f", 0.207, 0.1497, 0.7482], ["O", "8f", 0.151, 0.1123, 0.5413], ["O", "8f", 0.2206, 0.3522, 0.859], ["N", "8f", 0.0549, 0.1167, 0.3522], ["N", "8f", 0.0702, 0.481, 0.6117], ["N", "8f", 0.0906, 0.492, 0.2314], ["N", "8f", 0.1802, 0.2452, 0.6974]], "relaxed_in": "r²SCAN+rVV10", "starting_structure": "a measured one from the Crystallography Open Database"}, "values": {"electron_mass_mₑ": 13, "electron_masses_by_direction_mₑ": {"along b": 4.2, "at 5° from a": "over 50", "at 5° from the normal to the ab plane": "over 50"}, "electron_density_of_states_mass_mₑ": 12, "effective_density_of_conduction_states_at_300_K_per_cm3": 1e+21, "conduction_bottom_at": "Γ", "distance_to_the_next_conduction_band_eV": 0.0, "hole_mass_mₑ": 24, "hole_masses_by_direction_mₑ": {"along b": 8.4, "at 4° from a": "over 50", "at 4° from the normal to the ab plane": "over 50"}, "hole_density_of_states_mass_mₑ": 17, "effective_density_of_valence_states_at_300_K_per_cm3": 1.8e+21, "valence_top_at": "near k = (1, 0.13, 0)", "distance_to_the_next_valence_band_eV": 0.0}, "ground_state": {"method": "r²SCAN+rVV10", "program": "dft", "energy_above_hull_meV_per_atom": 148, "magnetic_order": "none"}, "notes_on_the_results": {"notes": ["Electrons, whose edge lies at Γ: 4.19 mₑ along b, 5500 at 5° from a and 26000 at 5° from the normal to the ab plane, with a harmonic mean of 12.6. Their density-of-states mass, with all bands and valleys, is 11.9 mₑ. Two bands meet at the edge, to within 5 meV.", "Holes, whose edge lies at a point near k = (1, 0.13, 0): 8.39 mₑ along b, 130 at 4° from a and 1200 at 4° from the normal to the ab plane, with a harmonic mean of 23.5. Their density-of-states mass, with all bands and valleys, is 17.3 mₑ. At the edge's own wavevector, the next band lies 0.01 eV lower. Among the states within 0.1 eV of the edge, that vertical distance falls to zero."], "on_the_method": {"known_error": "We have no test on crystals of molecules or on bands as narrow as its electrons' and holes', whose masses depend strongly on the functional, and whose real carriers often hop as small polarons."}}, "run_times": {"this_property": ["r²SCAN+rVV10 single point with band energies, 5 runs (68 atoms, 40 k-points): from 25 s (bands at 1 k-point) to 2.3 min (bands at 320 k-points) on 16 vCPUs (Intel Xeon), summing to 6.3 min.", "BoltzTraP2, band interpolation and Boltzmann transport (68 atoms, 6 bands, 112 irreducible k-points): 3 s on 4 vCPUs (AMD EPYC).", "Together these used 1.7 vCPU-hours."]}}